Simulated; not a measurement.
{"formula": "La4Rh7Sb6", "space_group": "Im-3m", "property": "relaxed structure and formation energy", "method": {"name": "r²SCAN", "program": "dft", "known_error": "On compounds other than oxides and halides in our tests, it missed measured formation enthalpies by 0.06 eV per atom and volumes by 1.6% on average. Its competing phases and elements may have used any of our builds. Put on one zero, their energies agreed within 0.13 meV per atom in nine of ten, but about one magnetic run in fifty ended in another state."}, "notes": ["A learned potential took the relaxation's first steps, and DFT finished it. No distortion of lower symmetry was looked for, except any that an order of spins or orbitals brings, so the crystal may be unstable against one.", "The values with spin–orbit coupling rest on a further run, with no atom moved. All the others leave it out.", "The hull is built from a list of measured and predicted phases of these elements, in the same method. Most of those were relaxed by a learned potential and then loosely by DFT, which in a few left the potential's cell as it was.", "In our tests the cohesive energies of 22 transition metals missed by 0.4 eV per atom on average, and a compound carries its elements' errors in proportion.", "The states at the Fermi level are averaged over about 0.1 eV.", "A label such as Rh1 counts that element's sites, in the structure's order.", "The formation energy is relative to double hcp La, fcc Rh and rhombohedral Sb.", "Our list of phases has no other structure of this formula, so none was compared."], "structure": {"cell": {"a": 8.992}, "sites": [["La", "8c", 0.25, 0.25, 0.25], ["Rh", "2a", 0, 0, 0], ["Rh", "12d", 0.25, 0, 0.5], ["Sb", "12e", 0.3243, 0, 0]], "relaxed_in": "r²SCAN", "before_relaxation": {"source": "a calculated one from the Alexandria database", "space_group": "Im-3m", "cell": {"a": 9.014}, "sites": [["La", "8c", 0.25, 0.25, 0.25], ["Rh", "2a", 0, 0, 0], ["Rh", "12d", 0.25, 0, 0.5], ["Sb", "12e", 0.3219, 0, 0]]}}, "values": {"formation_energy_eV_per_atom": -0.923, "energy_above_hull_meV_per_atom": 32, "cohesive_energy_eV_per_atom": 4.99, "band_gap_eV": 0.0, "states_at_fermi_level_per_eV_per_atom": 0.58, "unenhanced_sommerfeld_coefficient_mJ_per_K2_per_mol_of_atoms": 1.37, "density_g_per_cm3": 9.16, "volume_Å3_per_atom": 21.39, "magnetic_order": "none", "formation_energy_with_spin_orbit_eV_per_atom": -0.92, "band_gap_with_spin_orbit_eV": 0.0, "states_at_fermi_level_with_spin_orbit_per_eV_per_atom": 0.58, "dimensions_of_bonding": 3, "is_polar": false, "nearest_neighbours_Å": {"Rh–Sb": 2.75, "La–Rh": 3.18}, "neighbours": {"La": "6 Rh at 3.18 Å and 6 Sb at 3.25 Å [distorted cuboctahedron]", "Rh1": "6 Sb at 2.92 Å [octahedron]", "Rh2": "4 Sb at 2.75 Å, 4 La at 3.18 Å and 4 Rh at 3.18 Å", "Sb": "5 Rh (4 at 2.75 and 1 at 2.92 Å), 1 Sb at 3.16 Å and 4 La at 3.25 Å"}, "lowest_mixture_of_other_formulas": [{"formula": "LaRh3Sb2", "space_group": "C2/m", "share_of_atoms": 0.353, "formation_energy_eV_per_atom": -0.821, "structure_is_from": "Alexandria"}, {"formula": "LaRhSb", "space_group": "Pnma", "share_of_atoms": 0.353, "formation_energy_eV_per_atom": -1.1, "structure_is_from": "the Materials Project"}, {"formula": "LaRh2Sb2", "space_group": "P4/nmm", "share_of_atoms": 0.294, "formation_energy_eV_per_atom": -0.944, "structure_is_by_analogy": true}], "energy_above_that_mixture_meV_per_atom": 32}, "notes_on_the_results": {"notes": ["The relaxed crystal is itself among the listed phases, one from Alexandria.", "No lower state came from starting with parallel or opposed spins."]}, "run_times": {"relaxation_and_ground_state": ["The learned potential PET-MAD, first guess at the structure, which DFT may not use (17 atoms): 17 s on 4 vCPUs (AMD EPYC).", "r²SCAN single point, 8 runs (17 atoms): from 7 s (5×5×5 k-mesh, light settings) to 25 s (5×5×5 k-mesh, spin-polarised, light settings) on 4 vCPUs, summing to 1.8 min.", "r²SCAN single point (34 atoms, 54 k-points, spin-polarised, light settings): 3 s on one H100 GPU.", "r²SCAN single point (34 atoms, 64 k-points, spin-polarised, light settings): 36 s on 16 vCPUs (AMD EPYC).", "r²SCAN relaxation (17 atoms, 5×5×5 k-mesh, 4 steps): 23 s on 4 vCPUs (Intel Xeon Platinum 8488C).", "r²SCAN single point with band energies (17 atoms, 5×5×5 k-mesh, bands at 47 k-points): 38 s on 4 vCPUs (Intel Xeon Platinum 8488C).", "r²SCAN single point with density of states (17 atoms, 4×4×4 k-mesh, 8×8×8 k-mesh for the density of states): 39 s on 4 vCPUs (Intel Xeon).", "r²SCAN+SOC single point with density of states (17 atoms, 4×4×4 k-mesh, 8×8×8 k-mesh for the density of states): 29 s on 16 vCPUs (AMD EPYC).", "Together these used 32 vCPU-minutes and 3 s of an H100."]}}